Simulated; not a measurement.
{"formula": "La4PtPTe2", "space_group": "P2/m", "property": "plasma frequency and Fermi velocity", "method": {"name": "r²SCAN+rVV10", "program": "The DFT code and BoltzTraP2 26.3.1", "known_error": "In our tests on 28 metals, its plasma frequencies missed the measured ones by 13% in the median and were mostly too high, most of all in the magnets Fe and FeSn, at 1.7 and 2.6 times the measured."}, "notes": ["BoltzTraP2 interpolated the bands from 1743 irreducible k-points. The sums over the Fermi surface are at 300 K, without spin–orbit coupling. The plasma frequency is Drude's, unscreened. All electrons are taken to have one mean free path λ, which isn't calculated. Correlations that make electrons heavier are left out."], "structure": {"cell": {"a": 7.698, "b": 4.306, "c": 7.862, "beta": 109.2}, "sites": [["La", "2m", 0.2665, 0, 0.7768], ["La", "2n", 0.2321, 0.5, 0.2127], ["Pt", "1a", 0, 0, 0], ["P", "1e", 0.5, 0.5, 0], ["Te", "1f", 0, 0.5, 0.5], ["Te", "1g", 0.5, 0, 0.5]], "relaxed_in": "r²SCAN+rVV10", "starting_structure": "a calculated one from the Alexandria database"}, "values": {"plasma_frequency_eV": 2.23, "rms_fermi_velocity_1e5_m_per_s": 2.8, "resistivity_times_mean_free_path_1e-16_ohm_m2": 29.2, "lowest_plasma_frequency_eV": 1.71, "highest_plasma_frequency_eV": 2.64, "resistivity_times_mean_free_path_along_best_axis_1e-16_ohm_m2": 21.0, "resistivity_times_mean_free_path_along_worst_axis_1e-16_ohm_m2": 45.0}, "ground_state": {"method": "r²SCAN+rVV10", "program": "dft", "energy_above_hull_meV_per_atom": 56, "magnetic_order": "none"}, "notes_on_the_results": {"notes": ["The plasma frequency is 2.64 eV along b, 2.23 at 6° from [101] and 1.71 at 7° from [10−1], with a root mean square of 2.23. On their own k-mesh, these sums have 0.75 states per eV and atom at the Fermi level.", "The resistivity times λ is 21.0 × 10⁻¹⁶ Ω m² along b, 30.4 at 5° from [101] and 45.0 at 6° from [10−1], with a harmonic mean of 29.2."]}, "run_times": {"this_property": ["r²SCAN+rVV10 single point with band energies, 7 runs (8 atoms, 180 k-points): from 14 s (bands at 91 k-points) to 68 s (bands at 1,743 k-points) on 16 vCPUs (AMD EPYC), summing to 3.4 min.", "BoltzTraP2, band interpolation and Boltzmann transport, 4 runs (8 atoms, 3 bands): from 2 s (91 irreducible k-points) to 11 s (1,743 irreducible k-points) on 4 vCPUs (AMD EPYC), summing to 19 s.", "Together these used 56 vCPU-minutes."]}}